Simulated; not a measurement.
{"formula": "La4Sb3", "space_group": "I-43d", "property": "phonon-limited electrical resistivity", "method": {"name": "Harmonic phonons and their coupling to the electrons by linear response in r²SCAN, without spin–orbit coupling, and then the Boltzmann equation, whose result our own script scales to the converged plasma energy", "program": "dft", "known_error": "In our tests it gave 0.35 to 1.6 times the measured resistivities of 37 compounds, and typically 0.85 times."}, "notes": ["The mesh of phonons stands for a supercell 17 Å wide. The electrons' smearing of 0.4 eV, with which the phonons were calculated, can hide a weak charge-density wave. For the sums over the Fermi surface, the phonons and their coupling were interpolated onto a much denser mesh.", "Spin fluctuations are left out, and if they are strong here they would add to the resistivity.", "In our tests on 20 superconductors, λ in r²SCAN was typically 1.5 times the value inferred from experiment."], "caution": "Some of these results are doubtful; see the notes after them.", "values": {"resistivity_300K_microohm_cm": 190, "resistivity_rise_300K_percent_per_K": 0.34, "resistivity_77K_microohm_cm": 40, "resistivity_of_8nm_wire_along_best_of_three_axes_300K_microohm_cm": 220, "current_weighted_mean_free_path_300K_nm": 1.5, "drude_lifetime_300K_fs": 6.0, "electronic_thermal_conductivity_by_wiedemann_franz_300K_W_per_m_K": 3.9, "plasma_energy_eV": 2.1, "root_mean_square_fermi_speed_1e6_m_per_s": 0.21, "states_of_both_spins_at_fermi_level_per_eV_per_atom": 1.2, "electron_phonon_coupling_lambda": 0.69, "transport_electron_phonon_coupling": 0.71, "phonon_energy_below_which_half_of_the_transport_coupling_lies_meV": 9.4, "phonon_energy_below_which_half_of_the_resistivity_at_77K_lies_meV": 8.7}, "structure": {"cell": {"a": 9.675}, "sites": [["La", "16c", 0.0708, 0.0708, 0.0708], ["Sb", "12a", 0.375, 0, 0.25]], "relaxed_in": "r²SCAN+rVV10", "starting_structure": "a measured one from the Crystallography Open Database"}, "ground_state": {"method": "r²SCAN+rVV10", "program": "dft", "energy_above_hull_meV_per_atom": 0, "magnetic_order": "none"}, "notes_on_the_results": {"notes": ["The values aren't for the structure given, but for the one to which it relaxes again in r²SCAN without dispersion forces, where its volume is 1.5% larger.", "In μΩ cm, the resistivity is 1207 times the transport coupling, λ_tr, over the square of the plasma energy in eV, times 0.99 for how fully 300 K excites the phonons, and times 0.97 for the rest: the current favours the states that scatter least, and the bands change within kT of the Fermi level. The rise with temperature and the value at 77 K are by Ziman's formula, which at 77 K lay 10 to 80% above the full Boltzmann equation in our tests.", "The mean free path is so short that a real crystal's resistivity would begin to saturate, below the value given. The wire is a square one along an edge of the cubic cell, whose walls scatter every electron diffusely. Wires in other directions may differ: in our two tests on cubic metals, they gave up to 7% more in NiAl, and about twice as much in ReO₃.", "The mean free path isn't scaled to the converged plasma energy, and its convergence with the mesh for the Fermi surface wasn't checked. With an eighth of the points on the mesh for the Fermi surface, the resistivity comes out 2% higher, and the wire's differs by 10%. The density of states on the mesh for the Fermi surface is 4% above the converged one, so λ is probably about as much too high. The figure that is given for the states at the Fermi level is the converged one, and not the mesh's. The phonons' own mesh wasn't refined."]}, "run_times": {"this_property": ["r²SCAN single point, 2 runs (14 atoms): 15 s (3×3×3 k-mesh) and 39 s (6×6×6 k-mesh) on 4 vCPUs (AMD EPYC).", "r²SCAN relaxation (14 atoms, 5×5×5 k-mesh, 5 steps): 15 s on 16 vCPUs (AMD EPYC).", "r²SCAN DFPT electron–phonon coupling with its ground state, Boltzmann resistivity and Eliashberg equations (14 atoms, 4×4×4 k-mesh, 2×2×2 q-mesh, 10×10×10 fine k- and q-mesh): 8.7 h on 60 vCPUs (Intel Xeon).", "Together these used 519 vCPU-hours."]}}